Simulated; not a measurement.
{"formula": "La2Rh4Sn3", "space_group": "Cmce", "property": "plasma frequency and Fermi velocity", "method": {"name": "r²SCAN", "program": "The DFT code and BoltzTraP2 26.3.1", "known_error": "In our tests on 28 metals, its plasma frequencies missed the measured ones by 13% in the median and were mostly too high, most of all in the magnets Fe and FeSn, at 1.7 and 2.6 times the measured."}, "notes": ["BoltzTraP2 interpolated the bands from 268 irreducible k-points. The sums over the Fermi surface are at 300 K, without spin–orbit coupling. The plasma frequency is Drude's, unscreened. All electrons are taken to have one mean free path λ, which isn't calculated. Correlations that make electrons heavier are left out."], "structure": {"cell": {"a": 6.127, "b": 16.595, "c": 7.303}, "sites": [["La", "8f", 0, 0.1042, 0.4274], ["Rh", "8e", 0.25, 0.4255, 0.25], ["Rh", "8f", 0, 0.1719, 0.0229], ["Sn", "4a", 0, 0, 0], ["Sn", "8e", 0.25, 0.2643, 0.25]], "relaxed_in": "r²SCAN", "starting_structure": "a calculated one from the Open Quantum Materials Database"}, "values": {"plasma_frequency_eV": 2.42, "rms_fermi_velocity_1e5_m_per_s": 2.86, "resistivity_times_mean_free_path_1e-16_ohm_m2": 25.9, "lowest_plasma_frequency_eV": 2.09, "highest_plasma_frequency_eV": 2.64, "resistivity_times_mean_free_path_along_best_axis_1e-16_ohm_m2": 22.8, "resistivity_times_mean_free_path_along_worst_axis_1e-16_ohm_m2": 31.9}, "ground_state": {"method": "r²SCAN", "program": "dft", "energy_above_hull_meV_per_atom": 1, "magnetic_order": "none"}, "notes_on_the_results": {"notes": ["The plasma frequency is 2.64 eV along b, 2.50 along c and 2.09 along a, with a root mean square of 2.42. On their own k-mesh, these sums have 0.57 states per eV and atom at the Fermi level.", "The resistivity times λ is 22.8 × 10⁻¹⁶ Ω m² along b, 24.5 along c and 31.9 along a, with a harmonic mean of 25.9."]}, "run_times": {"this_property": ["r²SCAN single point with band energies, 5 runs (18 atoms, 144 k-points): from 17 s (bands at 42 k-points) to 61 s (bands at 320 k-points) on 16 vCPUs (AMD EPYC), summing to 3.4 min.", "BoltzTraP2, band interpolation and Boltzmann transport, 3 runs (18 atoms): from 3 s (6 bands, 42 irreducible k-points) to 4 s (7 bands, 116 irreducible k-points) on 4 vCPUs (AMD EPYC), summing to 10 s.", "Together these used 55 vCPU-minutes."]}}